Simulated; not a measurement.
{"formula": "CaLaGa3S7", "space_group": "P2_1", "property": "band gap under pressure", "method": {"name": "r²SCAN, from cells of slightly less and more volume with the shape and atoms relaxed, at 0 K", "program": "dft", "known_error": "In our tests of r²SCAN on nine mostly stiff crystals without moments, the gap's dE/d ln V was on average 1.0 eV from the measured one and its dE/dP 7 meV per GPa, though a soft crystal's error per GPa can be many times that."}, "notes": ["The remaining notes are on the crystal's structure and ground state.", "The gap in r²SCAN is typically 20 to 30% too narrow, by our tests."], "caution": "Some of these results are doubtful; see the notes after them.", "structure": {"cell": {"a": 6.238, "b": 9.572, "c": 9.63, "beta": 88.98}, "sites": [["Ca", "2a", 0.0386, 0, 0.4218], ["La", "2a", -0.0022, 0.2984, 0.1021], ["Ga", "2a", 0.4534, 0.4969, 0.8986], ["Ga", "2a", 0.4632, 0.7924, 0.5996], ["Ga", "2a", 0.5077, 0.1473, 0.7578], ["S", "2a", 0.184, 0.292, 0.3908], ["S", "2a", 0.1927, 0.0032, 0.1079], ["S", "2a", 0.276, 0.9823, 0.683], ["S", "2a", 0.2497, 0.5739, 0.0856], ["S", "2a", 0.2729, 0.2959, 0.8565], ["S", "2a", 0.2773, 0.7439, 0.4042], ["S", "2a", 0.2954, 0.623, 0.7284]], "relaxed_in": "r²SCAN", "starting_structure": "a calculated one from the Materials Project"}, "values": {"gap_slope_with_pressure_meV_per_GPa": 0.9, "gap_slope_with_log_volume_eV": -0.05, "least_direct_gap_slope_with_log_volume_eV": -0.05, "hydrostatic_bulk_modulus_GPa": 52.5}, "ground_state": {"method": "r²SCAN", "program": "dft", "energy_above_hull_meV_per_atom": 13, "band_gap_eV": 2.7, "magnetic_order": "none"}, "notes_on_the_results": {"notes": ["With 2% less and more volume (steps of 0.02 in ln V), and the shape and atoms relaxed, the pressure changes by +1.09 and −1.01 GPa, which is a bulk modulus of 52.5 GPa. Each 1% of volume changes a by 0.38%, b by 0.31% and c by 0.31%, and the angles too.", "The r²SCAN gap changes by −1 meV when squeezed and by −3 meV when stretched, so dE/d ln V is −0.05 eV and dE/dP is 0.9 meV per GPa. The two sides differ, so that slope is rough.", "The gap stays direct, so the least direct gap has nearly the same slope.", "A slope of under 1 eV in the volume is within the method's error, so even its sign is unsure."]}, "run_times": {"this_property": ["r²SCAN relaxation in a fixed cell, 7 runs (24 atoms, 72 k-points): from 39 s (3 steps) to 63 s (6 steps) on 16 vCPUs, summing to 5.7 min.", "r²SCAN single point with band energies, 3 runs (24 atoms, 16 k-points, bands at 72 k-points): 32 to 38 s each on 16 vCPUs (AMD EPYC), summing to 1.8 min.", "Together these used 2.0 vCPU-hours."]}}